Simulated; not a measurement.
{"material": "amorphous Hf₅₂Mg₃₀Ta₁₈ oxide", "family": "amorphous high-κ oxides", "design": {"base": "Hf", "second": "Mg", "second_percent": 30, "third": "Ta", "third_percent": 18, "fourth": null, "fourth_percent": 0, "nitrogen": 0}, "nominal_atomic_percent": {"Hf": 18.64, "Mg": 10.75, "O": 64.16, "Ta": 6.45}, "method": "One cell of this glass, which learned potentials quenched from the melt and DFT then relaxed. One cell's values scatter about the glass's. Springs kept the hot anions from pairing. So fast a quench leaves more disorder than a real glass has, and the composition may really crystallise or unmix. VASP then calculated the cells in r²SCAN+rVV10 at one k-point, without spin. A cell counts as relaxed if no force is over 0.15 eV/Å. A learned potential proposes how the ions follow a strain or a field, and directions in which it slides are pinned. That can leave one cell's modulus a fifth too high. The moduli are Voigt's averages, an upper bound. Neighbours are counted within 1.32 times the cation's usual distance to its three nearest anions, and their means are over the cations. The mean bond length averages each kind of bond's median. The formation energy is from the elements' crystals and molecules, whose runs had their own cutoff and k-meshes, with no correction. The electrons' responses are plain r²SCAN's. The spectrum is of independent electrons on a finer mesh, with the empty bands raised by HSE06's shift. Tauc's line is fitted where α is 30,000 to 200,000 per cm, and no gap is given where it ends well below the cells' lowest transitions. The index is at 633 nm, from ε∞ in a finite field, with that spectrum's dispersion.", "check_against_measurements": {"summary": "Against measurements on dense films and bulk glasses of oxides and oxynitrides, this method's mean error, and its root-mean-square error in a change, were: density 1% low and 5% (45 cases); Young's modulus 18% low and 21% (29 cases); index 1% high and 3% (34 cases); dielectric constant κ 3% low and 37% (76 cases); Tauc gap 13% low and 23% (31 cases, and 1 with no value). Over amorphous materials of all sorts, they were 1% high and 2% for 50 bond lengths, and 1% high and 13% for 53 coordination numbers. No formation energy or thermal conductivity was compared.", "properties": {"density": {"bar": "met", "least_change_taken_as_resolved": "12%"}, "Young's modulus": {"bar": "missed, with an error in a change of 21% (23% among films), against a bar of 11% and 64% for predicting no change", "least_change_taken_as_resolved": "26%"}, "refractive index": {"bar": "missed, with an error in a change of 4.1% among films, against a bar of 3.5% and 19% for predicting no change", "least_change_taken_as_resolved": "7%"}, "dielectric constant κ": {"bar": "missed, with an error in a change of 37% (45% among films), against a bar of 15% and 90% for predicting no change", "least_change_taken_as_resolved": "57%"}, "Tauc gap": {"bar": "missed, with an error in a change of 23%, against a bar of 9% and 39% for predicting no change", "least_change_taken_as_resolved": "26%"}, "mean bond length": {"bar": "missed, with an error in a change of 2.7% among films, against a bar of 2% and 22% for predicting no change", "least_change_taken_as_resolved": "4%"}, "mean coordination number": {"bar": "missed, with an error in a change of 13% (15% among films), against a bar of 10% and 69% for predicting no change", "least_change_taken_as_resolved": "17%"}}}, "atoms_in_the_cell": {"Hf": 19, "Mg": 11, "O": 64, "Ta": 6}, "density_g_per_cm3": 8.104, "youngs_modulus_gpa": 155.448, "mean_coordination": 6.056, "mean_bond_length_angstrom": 2.081, "formation_energy_ev_per_atom": -3.425, "static_dielectric_constant": 16.893, "refractive_index": 2.035, "tauc_gap_ev": 5.007, "bulk_modulus_gpa": 130.696, "shear_modulus_gpa": 59.706, "electronic_dielectric_constant": 4.017, "hse06_gap_between_levels_at_gamma_ev": 5.004, "failures": [], "structure_from_the_learned_potential": {"cubic_cell_side_angstrom": 10.599, "positions_angstrom": {"Hf": [[0.563, 9.334, 2.744], [2.389, 8.824, 5.181], [7.95, 9.851, 2.766], [2.85, 7.969, 1.248], [7.327, 7.932, 8.097], [5.793, 7.902, 0.39], [9.514, 4.694, 8.768], [9.945, 1.848, 2.409], [4.156, 6.256, 6.04], [4.701, 3.265, 1.482], [1.582, 0.399, 7.614], [6.273, 8.38, 5.11], [6.801, 2.339, 4.084], [7.101, 4.938, 6.433], [6.758, 2.667, 9.031], [9.619, 9.983, 5.586], [7.964, 10.45, 10.107], [9.388, 2.51, 6.103], [4.648, 0.339, 9.958]], "Mg": [[0.722, 0.426, 0.066], [10.37, 6.982, 0.848], [3.586, 8.399, 8.215], [4.15, 3.451, 4.634], [4.445, 10.557, 2.843], [4.89, 5.385, 9.14], [3.9, 2.975, 7.44], [9.359, 7.107, 4.069], [2.042, 5.884, 9.004], [6.409, 0.744, 6.803], [2.2, 4.964, 2.724]], "O": [[5.764, 4.196, 7.79], [5.158, 1.604, 8.3], [8.213, 8.809, 4.553], [9.719, 10.554, 3.556], [6.456, 1.256, 0.025], [1.55, 1.676, 9.16], [0.601, 6.348, 7.474], [1.597, 8.808, 7.297], [3.681, 1.88, 0.29], [5.019, 1.939, 2.918], [8.444, 3.438, 10.059], [3.344, 0.24, 4.445], [1.379, 9.326, 0.889], [4.401, 9.669, 1.015], [0.659, 2.341, 0.898], [7.996, 3.703, 5.043], [2.442, 1.86, 6.439], [7.223, 9.202, 1.052], [0.063, 3.904, 6.983], [3.263, 10.278, 8.664], [9.553, 8.155, 2.26], [1.108, 10.475, 5.5], [4.843, 7.175, 4.267], [7.343, 6.499, 4.269], [10.519, 2.289, 4.426], [0.757, 7.274, 9.769], [2.366, 3.179, 3.83], [3.617, 6.438, 7.93], [2.555, 8.782, 3.173], [5.487, 4.857, 5.109], [6.589, 4.007, 2.586], [0.019, 5.501, 4.558], [8.202, 3.467, 7.597], [1.248, 0.754, 2.784], [6.113, 9.365, 9.377], [6.074, 9.763, 3.619], [6.989, 6.282, 1.556], [4.116, 8.507, 6.216], [7.77, 0.974, 8.453], [8.788, 8.594, 9.41], [9.43, 0.339, 0.892], [10.154, 0.889, 6.978], [5.996, 4.031, 0.024], [4.684, 7.029, 1.863], [2.849, 4.103, 1.102], [6.327, 6.755, 9.449], [6.696, 9.396, 6.779], [3.793, 7.57, 10.118], [0.278, 8.409, 4.612], [6.183, 6.834, 6.665], [2.966, 4.475, 6.103], [8.011, 1.037, 5.448], [1.519, 6.572, 1.79], [3.255, 4.068, 9.073], [7.856, 1.321, 2.699], [9.151, 3.747, 2.08], [4.235, 4.719, 2.974], [0.267, 10.054, 9.029], [9.066, 5.75, 0.027], [0.736, 4.485, 9.66], [5.474, 2.149, 5.574], [9.288, 8.491, 6.956], [2.312, 6.745, 5.28], [8.399, 6.049, 7.732]], "Ta": [[1.971, 3.154, 10.289], [1.925, 1.484, 4.497], [1.107, 5.287, 6.004], [0.016, 8.318, 8.396], [7.885, 4.559, 0.99], [5.809, 5.901, 3.15]]}}, "structure_relaxed_by_dft": {"cubic_cell_side_angstrom": 10.573, "positions_angstrom": {"Hf": [[0.561, 9.309, 2.73], [2.389, 8.805, 5.16], [7.932, 9.836, 2.748], [2.836, 7.952, 1.225], [7.309, 7.905, 8.071], [5.792, 7.87, 0.391], [9.501, 4.688, 8.734], [9.927, 1.855, 2.422], [4.152, 6.237, 6.03], [4.686, 3.259, 1.483], [1.572, 0.389, 7.605], [6.246, 8.378, 5.089], [6.776, 2.324, 4.079], [7.09, 4.932, 6.401], [6.743, 2.672, 9.002], [9.579, 9.96, 5.568], [7.962, 10.423, 10.07], [9.352, 2.5, 6.103], [4.655, 0.327, 9.937]], "Mg": [[0.715, 0.433, 0.063], [10.338, 6.961, 0.841], [3.566, 8.38, 8.191], [4.133, 3.445, 4.613], [4.418, 10.535, 2.83], [4.872, 5.371, 9.117], [3.918, 2.968, 7.402], [9.331, 7.092, 4.059], [2.037, 5.857, 8.988], [6.376, 0.741, 6.793], [2.188, 4.948, 2.71]], "O": [[5.742, 4.196, 7.757], [5.141, 1.6, 8.29], [8.188, 8.787, 4.528], [9.695, 10.536, 3.549], [6.456, 1.247, 0.025], [1.525, 1.667, 9.141], [0.587, 6.31, 7.484], [1.599, 8.78, 7.284], [3.673, 1.87, 0.293], [4.984, 1.941, 2.938], [8.432, 3.422, 10.031], [3.338, 0.218, 4.449], [1.382, 9.32, 0.879], [4.39, 9.635, 1.013], [0.665, 2.344, 0.92], [7.983, 3.689, 5.016], [2.439, 1.858, 6.434], [7.202, 9.191, 1.037], [0.07, 3.881, 6.974], [3.252, 10.255, 8.658], [9.519, 8.137, 2.246], [1.105, 10.448, 5.497], [4.815, 7.165, 4.261], [7.321, 6.481, 4.267], [10.497, 2.279, 4.434], [0.805, 7.267, 9.77], [2.337, 3.175, 3.82], [3.593, 6.421, 7.91], [2.558, 8.746, 3.153], [5.482, 4.845, 5.076], [6.56, 3.991, 2.568], [10.568, 5.498, 4.559], [8.179, 3.468, 7.574], [1.25, 0.742, 2.789], [6.11, 9.34, 9.345], [6.054, 9.767, 3.603], [6.982, 6.268, 1.549], [4.111, 8.491, 6.205], [7.758, 0.98, 8.418], [8.772, 8.55, 9.391], [9.411, 0.337, 0.899], [10.12, 0.877, 6.962], [5.978, 4.018, 0.017], [4.673, 7.008, 1.861], [2.86, 4.119, 1.09], [6.321, 6.723, 9.422], [6.696, 9.378, 6.758], [3.813, 7.547, 10.086], [0.275, 8.402, 4.595], [6.165, 6.823, 6.642], [2.975, 4.459, 6.081], [7.98, 1.029, 5.426], [1.498, 6.56, 1.803], [3.248, 4.048, 9.037], [7.843, 1.337, 2.69], [9.136, 3.76, 2.086], [4.209, 4.709, 2.981], [0.254, 10.028, 9.01], [9.048, 5.741, 10.565], [0.734, 4.472, 9.647], [5.454, 2.165, 5.59], [9.279, 8.462, 6.932], [2.289, 6.73, 5.286], [8.379, 6.038, 7.695]], "Ta": [[1.977, 3.139, 10.263], [1.918, 1.474, 4.506], [1.106, 5.264, 5.986], [0.02, 8.277, 8.382], [7.87, 4.547, 0.975], [5.787, 5.887, 3.141]]}}, "run_times": ["melt and quench on the learned potential PET-MAD-S 1.6 (with VASP's single points, to correct its pressure), 6 runs (97 to 102 atoms): 3,431 to 6,330 s each on 4 vCPUs (AMD EPYC, Intel Xeon).", "r²SCAN+rVV10 relaxation in VASP, 6 runs (97 to 102 atoms): 468 to 736 s each on 16 vCPUs (AMD EPYC).", "r²SCAN response to a field in VASP, 4 runs (100 to 102 atoms): 932 to 1,422 s each on 16 vCPUs (AMD EPYC).", "r²SCAN+rVV10 force constants in VASP, 4 runs (100 to 102 atoms): 506 to 686 s each on 16 vCPUs (AMD EPYC, Intel Xeon).", "r²SCAN+rVV10 elastic constants in VASP, 6 runs (97 to 102 atoms): 700 to 1,247 s each on 16 vCPUs (AMD EPYC, Intel Xeon).", "HSE06 levels in VASP, 4 runs (100 to 102 atoms): 177 to 257 s each on 16 vCPUs (AMD EPYC, Intel Xeon).", "r²SCAN optical spectrum in VASP, 4 runs (100 to 102 atoms): 532 to 1,078 s each on 16 vCPUs (AMD EPYC, Intel Xeon)."]}